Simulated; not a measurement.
{"formula": "CaPdZnGa", "space_group": "R3m", "property": "orbital make-up of the electronic states", "method": {"name": "r²SCAN, with Löwdin's projections of the states", "program": "our DFT code", "known_error": "In our tests on 61 crystals, our DFT code and VASP agreed within 0.05 eV on a centre and 1 point on a share nine times in ten, but another choice of orbitals often changes a share by 10 to 60% of itself, and typically moves a centre by 0.1 eV, or by 0.3 for an early metal's d and 0.7 for a metal's p."}, "notes": ["Our DFT code projects the states on free atoms' orbitals, made orthogonal by Löwdin's method, and our own script averages over energy, so counts and shares are approximate.", "A shell's centre is the mean energy of the middle 80% of its filled states, over all its element's atoms, and its marks are the means around their 10% and 90% points. Its count includes its share of the bonds, so a formally empty shell has one too.", "In our tests against measurement (in arXiv:1505.05245 and arXiv:2007.11150), r²SCAN put the d states of Zn and Cd 1.6 to 3.2 eV too high.", "Energies are from the Fermi level, and states are counted down to −12 eV, or −17 for Zn 3d, Ga 4s and Ga 4p. A shell may have gaps between its marks, so its centre is a mean and needn't be a level. Weight in a distant band can pull a mark far out, and the centre too.", "Densities of states are of both spins, and are converged to about 5%, except beside narrow peaks and in dips. Those at the Fermi level are averaged over about 0.1 eV, so beside a steep edge they take in its tail.", "The rest of the states lies in shells that aren't named, such as most elements' outer s, or in no orbital, as between the atoms. Most metals' empty p shells aren't projected on, so their neighbours' counts and shares take in part of that weight.", "The empty d shell of Ca is projected on for the shares, and not for the counts.", "The d shell of Ca is wide enough to take in part of the neighbours' states, so its weight at the Fermi level can be too high."], "values": {"filled_shells": {"Pd 4d": {"electrons_per_atom": 9.5, "centre_eV": -3.44, "lower_mark_eV": -4.8, "upper_mark_eV": -2.3}, "Zn 3d": {"electrons_per_atom": 10.0, "centre_eV": -7.48, "lower_mark_eV": -7.7, "upper_mark_eV": -7.2}, "Ga 4s": {"electrons_per_atom": 1.4, "centre_eV": -6.61, "lower_mark_eV": -8.6, "upper_mark_eV": -1.8}, "Ga 4p": {"electrons_per_atom": 3.0, "centre_eV": -2.52, "lower_mark_eV": -5.9, "upper_mark_eV": -0.3}}, "states_at_the_fermi_level_per_eV_per_atom": 0.51, "mean_states_per_eV_per_atom_in_ranges_from_the_fermi_level": {"−1.5 to 0 eV": 0.42, "−0.3 to 0 eV": 0.5, "0 to 0.3 eV": 0.38, "0 to 1.5 eV": 0.39}, "shares_at_the_fermi_level_percent": {"Ga 4p": 43, "Ca 3d": 22, "Pd 4d": 11, "Ga 4s": 2, "Zn 3d": 1, "the rest": 22}, "states_at_the_fermi_level_per_eV_per_atom_of_its_element": {"Ca 3d": 0.44, "Pd 4d": 0.23, "Zn 3d": 0.011, "Ga 4s": 0.039, "Ga 4p": 0.87}}, "structure": {"cell": {"a": 4.354, "c": 15.138}, "sites": [["Ca", "3a", 0, 0, 0], ["Pd", "3a", 0, 0, 0.1919], ["Zn", "3a", 0, 0, 0.8025], ["Ga", "3a", 0, 0, 0.5317]], "relaxed_in": "r²SCAN", "starting_structure": "a calculated one from the Alexandria database"}, "ground_state": {"method": "r²SCAN", "program": "our DFT code", "energy_above_hull_meV_per_atom": 77, "magnetic_order": "none"}, "notes_on_the_results": {"notes": ["Within 1.5 eV of the Fermi level the density of states, per eV and atom and averaged over about 0.1 eV, is highest (0.52) at −0.05 eV. Within 1.5 eV of the Fermi level it is lowest (0.31) at +0.30 eV."]}, "run_times": {"this_property": ["Our DFT code, r²SCAN single point with density of states, 2 runs (4 atoms, 10×10×10 k-mesh, 18×18×18 k-mesh for the density of states): 42 to 62 s each on 4 vCPUs (AMD EPYC).", "Of these, the runs added for the analysis of the shells (methods run: r²SCAN) used 2.8 vCPU-minutes.", "Of these, the runs added for the analysis of the Fermi level (methods run: r²SCAN) used 4.1 vCPU-minutes.", "A calculation may also rest on runs that weren't added for it."]}}